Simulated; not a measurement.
{"material": "amorphous SiO₂/largely crystalline HfO₂ with an oxide layer of 75% P and 25% Al", "family": "dipole layers between amorphous silica and largely crystalline hafnia", "design": {"dopant": "P", "codopant": "Al", "share": 25}, "added_cations_1e14_per_cm2": {"Al": 1.81, "P": 5.44}, "method": "Learned potentials made this structure. NEP89 quenched the two films, and PET-MAD relaxed them, and then, with every mass set to 25 u, melted the middle of the stack at 5000 K, held it at 3200 K for 4.5 ps, cooled it to 1400 K in 9 ps and then to 100 K, and relaxed it. r²SCAN at 500 eV (PAW, Γ point, dipole correction) then relaxed it for up to 12 steps, towards 0.12 eV/Å. Atoms tagged 0 stayed where the potentials put them, and those tagged 2 moved as one body. The undoped stacks' and crystalline oxides' values were calculated beforehand in the DFT code, with the same PAW files. A threshold shift is the vacuum step of a blank, which is the same stack with a layer of HfO₂, less this stack's. In trials with P alone, no chain of bonds joined the silica to the hafnia in 3 of 16 cells. The shift of such a cell is that of two separate faces with the oxide between them, and not of a bonded gate stack.", "check_against_measurements": "This method missed its check: for six elements, differences between mean shifts were 0.32 V off, where 0.25 was allowed and predicting no change gives 0.44. That supports a large change's direction, and not its size. The other quantities are unchecked. Measured with Al alone, in other stacks: +40 mV for each 10¹⁴/cm² (Suarez-Segovia et al., IEEE Electron Device Letters), and +0.12 V for 0.56 nm of its oxide (Zheng et al., IEEE Transactions on Electron Devices, 2022). No measured shift was compared for P.", "limits": "There is no silicon channel, gate metal or fixed charge, and the layer was put at the interface by hand. The potentials have no explicit long-range electrostatics. PET-MAD's energies favour large dipoles more than r²SCAN's do, so it probably exaggerates differences between layers. The slab's free faces can set its gap. The melt's height is fixed by an assumed volume for each oxide, which the added thickness mostly repeats.", "note": "This is one small glass. Its step scatters from glass to glass by 0.6 to 1.2 V, depending on the layer, so only the mean of many is a prediction. A state's shares are as the DFT code divides it among the atoms, and another division would give other shares.", "zero_of_the_shifts": "The blank only adds HfO₂ to HfO₂, which should shift nothing, yet its vacuum step lies 0.26 ± 0.05 V from that of the stack with no layer, for an unknown cause. So the zero of these shifts is unsure by about that much, and those from the blank were mostly more negative than the measured ones.", "threshold_shift_of_all_cells_V": {"mean": -0.291, "standard_error": 0.093, "cells": 126, "mean_from_the_stack_with_no_layer": -0.027}, "r2SCAN": {"vacuum_step_hafnia_less_silica_eV": -0.913, "slab_gap_eV": 4.427, "highest_filled_state_shares": {"O": 0.95, "Si": 0.0, "Hf": 0.04, "P": 0.01, "Al": 0.0}, "lowest_empty_state_shares": {"O": 0.39, "Si": 0.0, "Hf": 0.61, "P": 0.0, "Al": 0.0}, "threshold_shift_V": -0.789, "largest_force_left_eV_per_angstrom": 0.441, "dopants": {"Al": {"effective_coordination_number": 4.43, "oxygen_bond_angstrom": 1.809, "share_of_its_oxygens_on_Si": 0.11, "share_of_its_oxygens_on_Hf": 0.67}, "P": {"effective_coordination_number": 3.96, "oxygen_bond_angstrom": 1.537, "share_of_its_oxygens_on_Si": 0.17, "share_of_its_oxygens_on_Hf": 0.71}}, "Si_O_Si_bridges": 44, "oxygens_on_one_Si": 8, "O_O_bonds": 0}, "structure_from_the_learned_potentials": {"cell_angstrom": [10.5, 10.5, 30.0], "elements": "O O O O O Si Si Si Si O Si Si O O O O O O O O Si Si O O Si Si O O O O Si O O Si Si O O Si O O Si Si Si Si O Si O O O O O O Si Si O O O Si O O O O O Si O O O O O Si O O Hf O Hf Hf Hf Hf O O O O O O O O O O O Hf O O O O O O O O O O O O O O Hf Hf Hf O O O O O Hf Hf Hf O O O O O Hf Hf Hf Hf Hf Hf O Hf O Hf Hf O O O O O Hf Hf O O Hf O O O P O P O Al O O P O O O O O O P O O O Al P O O O P O O", "tags": "01101001111001001110010101100011110000111111101110000111000000000011100122111121112121122122212112121221121221212121121212212222112211112122211211111111111111111111111111", "positions_angstrom": [[1.5, 6.109, 8.698], [9.528, 1.46, 12.171], [10.363, 9.447, 11.906], [9.453, 1.032, 5.372], [0.054, 7.001, 13.079], [4.208, 8.184, 6.377], [9.647, 2.476, 6.166], [6.455, 10.122, 12.382], [0.268, 7.884, 11.746], [3.749, 9.256, 10.598], [8.326, 4.415, 9.458], [3.072, 6.487, 8.565], [7.533, 4.379, 8.068], [8.739, 4.013, 12.517], [8.498, 3.562, 5.753], [2.8, 2.696, 7.691], [2.31, 1.602, 10.056], [0.724, 3.28, 11.408], [5.199, 6.9, 14.507], [9.347, 2.106, 7.73], [7.524, 4.675, 6.482], [9.621, 2.971, 11.594], [7.769, 8.031, 7.81], [3.813, 4.984, 13.707], [6.704, 9.218, 7.84], [10.482, 6.531, 8.969], [6.016, 8.573, 12.641], [3.265, 4.152, 5.606], [8.193, 6.123, 6.097], [9.105, 8.671, 5.57], [2.112, 2.375, 11.497], [5.993, 3.997, 12.473], [9.394, 0.382, 9.818], [4.499, 3.674, 12.954], [9.963, 10.041, 5.883], [0.976, 9.902, 5.364], [5.645, 8.907, 6.655], [2.952, 1.328, 8.555], [3.475, 3.284, 11.77], [2.651, 7.06, 14.457], [6.576, 7.479, 13.718], [3.356, 7.789, 11.094], [9.322, 0.057, 11.39], [7.365, 4.843, 12.164], [9.701, 5.151, 9.119], [2.338, 2.895, 6.134], [7.885, 9.962, 11.696], [3.707, 6.66, 10.02], [7.408, 5.172, 10.573], [3.351, 7.867, 7.73], [0.69, 3.065, 6.002], [9.98, 10.101, 7.505], [4.397, 5.188, 6.245], [4.915, 10.19, 9.968], [5.944, 9.169, 9.27], [7.273, 6.214, 13.003], [5.934, 4.643, 6.042], [2.359, 10.478, 5.979], [3.961, 5.355, 7.813], [3.424, 9.337, 5.557], [2.252, 0.192, 7.611], [2.692, 1.472, 5.384], [4.458, 0.77, 8.819], [8.807, 7.499, 6.703], [10.143, 7.243, 7.567], [4.354, 6.725, 5.63], [10.147, 7.353, 10.329], [8.795, 3.031, 10.179], [5.526, 0.403, 11.295], [9.003, 0.622, 8.287], [7.481, 0.161, 7.857], [1.842, 7.881, 11.478], [3.956, 5.094, 24.208], [5.106, 3.343, 24.632], [5.122, 0.357, 18.164], [7.47, 5.102, 20.347], [0.683, 6.54, 14.944], [5.155, 3.531, 18.757], [10.356, 3.353, 24.636], [1.238, 3.622, 20.903], [5.465, 5.141, 19.947], [7.072, 3.256, 21.049], [2.664, 3.35, 24.583], [8.304, 3.055, 15.478], [5.427, 5.094, 22.818], [3.261, 4.581, 18.627], [1.666, 5.178, 16.11], [5.426, 8.596, 22.816], [10.353, 10.352, 24.631], [2.82, 1.674, 20.309], [7.911, 10.35, 24.582], [7.953, 8.6, 22.624], [5.428, 1.597, 22.814], [9.515, 4.957, 20.433], [2.662, 10.347, 24.579], [6.312, 1.699, 19.119], [4.097, 3.196, 20.646], [2.706, 1.602, 22.624], [7.203, 0.945, 16.947], [2.704, 8.601, 22.619], [4.056, 7.076, 12.389], [5.104, 10.346, 24.629], [5.101, 6.844, 24.631], [9.072, 9.916, 20.321], [7.206, 10.106, 15.448], [1.292, 10.352, 23.106], [7.769, 1.337, 20.547], [7.955, 5.098, 22.627], [10.352, 6.849, 24.632], [4.495, 8.772, 18.578], [7.91, 6.853, 24.582], [6.672, 10.24, 21.057], [6.545, 3.346, 23.107], [3.497, 5.248, 20.61], [1.295, 3.353, 23.108], [4.059, 0.113, 20.074], [1.521, 8.905, 19.063], [7.956, 1.602, 22.626], [1.56, 10.5, 21.001], [7.914, 3.35, 24.583], [3.023, 8.877, 20.297], [3.954, 8.595, 24.205], [9.205, 8.599, 24.21], [1.854, 3.784, 17.422], [6.541, 6.846, 23.107], [9.208, 5.099, 24.211], [2.66, 6.851, 24.575], [3.96, 1.596, 24.207], [3.838, 7.136, 20.714], [8.239, 2.517, 17.565], [6.543, 10.348, 23.106], [0.176, 8.601, 22.82], [7.277, 4.041, 18.418], [9.752, 5.081, 15.1], [5.916, 6.734, 17.68], [10.254, 10.213, 17.321], [9.208, 1.602, 24.211], [0.267, 10.471, 19.295], [0.178, 1.605, 22.82], [2.705, 5.096, 22.622], [1.29, 6.85, 23.103], [3.854, 1.919, 18.372], [2.016, 1.457, 12.817], [0.176, 5.1, 22.818], [0.511, 4.847, 20.211], [7.472, 8.199, 14.796], [5.852, 8.156, 18.012], [0.23, 8.311, 15.757], [1.455, 1.63, 14.437], [9.158, 1.742, 19.15], [7.205, 7.006, 20.942], [10.462, 9.832, 15.868], [10.256, 3.177, 16.815], [0.16, 2.836, 14.395], [9.191, 10.24, 15.116], [6.967, 8.756, 18.919], [1.382, 1.667, 18.91], [2.627, 2.428, 15.673], [3.886, 6.526, 13.806], [1.124, 0.108, 15.229], [6.498, 0.376, 13.796], [0.636, 4.68, 18.704], [7.665, 8.761, 20.663], [9.732, 3.576, 15.374], [4.644, 0.93, 16.082], [4.581, 2.557, 14.159], [5.893, 9.197, 16.788], [4.224, 2.334, 15.671], [1.336, 6.085, 20.656], [4.812, 3.443, 16.531]]}, "structure_after_r2SCAN": {"cell_angstrom": [10.5, 10.5, 30.0], "elements": "O O O O O Si Si Si Si O Si Si O O O O O O O O Si Si O O Si Si O O O O Si O O Si Si O O Si O O Si Si Si Si O Si O O O O O O Si Si O O O Si O O O O O Si O O O O O Si O O Hf O Hf Hf Hf Hf O O O O O O O O O O O Hf O O O O O O O O O O O O O O Hf Hf Hf O O O O O Hf Hf Hf O O O O O Hf Hf Hf Hf Hf Hf O Hf O Hf Hf O O O O O Hf Hf O O Hf O O O P O P O Al O O P O O O O O O P O O O Al P O O O P O O", "tags": "01101001111001001110010101100011110000111111101110000111000000000011100122111121112121122122212112121221121221212121121212212222112211112122211211111111111111111111111111", "positions_angstrom": [[1.5, 6.109, 8.698], [9.48, 1.559, 12.156], [10.52, 9.619, 11.818], [9.453, 1.032, 5.372], [-0.002, 7.216, 13.019], [4.208, 8.184, 6.377], [9.647, 2.476, 6.166], [6.508, 10.174, 12.373], [0.317, 8.033, 11.681], [3.786, 9.305, 10.632], [8.278, 4.492, 9.476], [3.072, 6.487, 8.565], [7.533, 4.379, 8.068], [8.685, 4.126, 12.463], [8.498, 3.562, 5.753], [2.8, 2.696, 7.691], [2.292, 1.636, 10.038], [0.665, 3.368, 11.313], [5.145, 6.984, 14.522], [9.347, 2.106, 7.73], [7.524, 4.675, 6.482], [9.567, 3.062, 11.564], [7.769, 8.031, 7.81], [3.732, 5.085, 13.678], [6.704, 9.218, 7.84], [10.492, 6.581, 8.984], [5.999, 8.661, 12.665], [3.265, 4.152, 5.606], [8.193, 6.123, 6.097], [9.105, 8.671, 5.57], [2.058, 2.475, 11.438], [5.924, 4.114, 12.445], [9.342, 0.432, 9.825], [4.419, 3.8, 12.887], [9.963, 10.041, 5.883], [0.976, 9.902, 5.364], [5.645, 8.907, 6.655], [2.952, 1.328, 8.555], [3.414, 3.408, 11.686], [2.609, 7.22, 14.347], [6.544, 7.575, 13.761], [3.398, 7.816, 11.072], [9.353, 0.136, 11.403], [7.301, 4.955, 12.152], [9.658, 5.242, 9.198], [2.338, 2.895, 6.134], [7.984, 9.933, 11.802], [3.748, 6.69, 9.995], [7.33, 5.261, 10.553], [3.351, 7.867, 7.73], [0.69, 3.065, 6.002], [9.98, 10.101, 7.505], [4.397, 5.188, 6.245], [4.952, 10.205, 9.962], [5.943, 9.15, 9.261], [7.219, 6.312, 13.011], [5.934, 4.643, 6.042], [2.359, 10.478, 5.979], [3.961, 5.355, 7.813], [3.424, 9.337, 5.557], [2.252, 0.192, 7.611], [2.692, 1.472, 5.384], [4.458, 0.77, 8.819], [8.807, 7.499, 6.703], [10.143, 7.243, 7.567], [4.354, 6.725, 5.63], [10.182, 7.514, 10.268], [8.723, 3.092, 10.162], [5.648, 0.443, 11.224], [9.003, 0.622, 8.287], [7.481, 0.161, 7.857], [1.883, 7.864, 11.448], [3.67, 5.809, 24.007], [4.82, 4.058, 24.431], [4.96, 0.795, 18.112], [7.12, 5.873, 19.945], [0.614, 6.792, 14.882], [4.917, 4.054, 18.61], [10.07, 4.068, 24.435], [0.913, 4.26, 20.699], [5.11, 5.76, 19.686], [6.775, 3.984, 20.764], [2.378, 4.066, 24.382], [8.107, 3.439, 15.237], [5.141, 5.81, 22.618], [2.983, 5.015, 18.427], [1.511, 5.367, 15.927], [5.14, 9.311, 22.615], [10.067, 11.067, 24.43], [2.601, 2.244, 20.152], [7.625, 11.065, 24.381], [7.667, 9.315, 22.424], [5.141, 2.313, 22.612], [9.194, 5.631, 20.142], [2.376, 11.063, 24.378], [6.159, 2.263, 18.824], [3.836, 3.794, 20.528], [2.42, 2.318, 22.423], [7.131, 1.285, 16.719], [2.418, 9.317, 22.418], [4.122, 7.11, 12.349], [4.818, 11.062, 24.428], [4.815, 7.56, 24.43], [8.902, 10.581, 20.219], [7.197, 10.291, 15.406], [1.006, 11.068, 22.905], [7.556, 2.083, 20.357], [7.669, 5.814, 22.426], [10.066, 7.564, 24.431], [4.424, 9.153, 18.574], [7.624, 7.568, 24.381], [6.463, 10.994, 20.87], [6.259, 4.062, 22.906], [3.152, 5.808, 20.388], [1.009, 4.068, 22.907], [3.856, 0.649, 19.959], [1.327, 9.49, 18.97], [7.67, 2.317, 22.424], [1.306, 11.184, 20.812], [7.628, 4.065, 24.382], [2.808, 9.427, 20.206], [3.668, 9.311, 24.004], [8.918, 9.315, 24.009], [1.588, 4.036, 17.354], [6.255, 7.562, 22.906], [8.922, 5.814, 24.01], [2.374, 7.567, 24.374], [3.674, 2.311, 24.006], [3.528, 7.677, 20.658], [7.92, 2.993, 17.32], [6.257, 11.063, 22.905], [-0.11, 9.317, 22.619], [6.971, 4.587, 18.14], [9.636, 5.374, 14.888], [6.294, 7.296, 17.963], [10.033, 10.522, 17.21], [8.922, 2.317, 24.01], [0.031, 11.054, 19.125], [-0.108, 2.32, 22.619], [2.419, 5.812, 22.421], [1.004, 7.566, 22.902], [3.654, 2.401, 18.284], [1.935, 1.616, 12.789], [-0.11, 5.816, 22.617], [0.186, 5.448, 19.924], [7.4, 8.313, 14.858], [5.838, 8.694, 18.034], [0.24, 8.566, 15.771], [1.324, 1.884, 14.375], [8.925, 2.335, 18.917], [6.924, 7.744, 20.718], [10.392, 10.068, 15.8], [10.009, 3.495, 16.646], [0.008, 3.065, 14.271], [9.16, 10.362, 14.94], [6.801, 9.631, 18.807], [1.162, 2.274, 18.683], [2.478, 2.726, 15.571], [3.851, 6.624, 13.775], [1.054, 0.387, 15.231], [6.483, 0.5, 13.748], [0.328, 5.155, 18.438], [7.467, 9.49, 20.543], [9.567, 3.88, 15.182], [4.438, 1.226, 16.102], [4.46, 2.675, 14.082], [5.744, 9.49, 16.683], [4.058, 2.609, 15.596], [1.05, 6.676, 20.307], [4.695, 3.752, 16.369]]}, "run_times": ["melt and quench of 2 cells with the learned potential PET-MAD, 64 runs (170 atoms): 2,314 to 6,516 s each on 4 vCPUs (AMD EPYC, Intel Xeon).", "r²SCAN relaxation, 128 runs (170 atoms): 113 to 1,440 s each on 16 vCPUs (AMD EPYC, Intel Xeon).", "HSE06 single point, 3 runs (170 atoms): 576 to 967 s each on 16 vCPUs (AMD EPYC, Intel Xeon)."]}